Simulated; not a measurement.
{"formula": "NbN", "space_group": "Fm-3m", "property": "relaxed structure and ground state", "method": {"name": "r²SCAN+D3", "program": "dft", "in_general": "The crystal is relaxed with density functional theory in a plane-wave PAW code, using r²SCAN+D3, with spin. That is r²SCAN, a meta-GGA functional, with the D3(BJ) correction for dispersion forces. DFT starts from a learned potential's guess (PET-MAD or PET-OMat) where that lies near the starting structure, and from the starting structure too where the guess goes far. A few collinear magnetic orders are tried wherever a moment survives, and the relaxation keeps the starting symmetry unless such an order lowers it. All this is at 0 K, for perfectly ordered crystals, without zero-point energy, spin–orbit coupling or a Hubbard U. D3 adds an attraction between pairs of atoms, whose strength goes by their elements and their numbers of neighbours. It is used with Becke–Johnson damping and without its three-body term. D4 has one, but its pair terms differ too, since they depend on charges and have other fitted numbers. In the binding between layers, chains or molecules, that difference outweighed the triples in about half of 38 crystals that we compared. For some elements the pairs' strength can change abruptly with the number of neighbours, which put steps of up to 75 meV per atom in the energies of their measured crystals as we scaled the cells. Such steps turned up with Cr, Mn, Fe, Co, Ni, Ge, Mo, Tc, Ru, Pd, In, Sn, W, Re, Tl and Pb, though seldom with some of them."}, "structure": {"cell": {"a": 4.395}, "sites": [["Nb", "4a", 0, 0, 0], ["N", "4b", 0.5, 0.5, 0.5]], "relaxed_in": "r²SCAN+D3", "starting_structure": "a measured one from the Crystallography Open Database", "before_relaxation": {"space_group": "Fm-3m", "cell": {"a": 4.382}, "sites": [["Nb", "4a", 0, 0, 0], ["N", "4b", 0.5, 0.5, 0.5]]}}, "values": {"volume_Å3_per_atom": 10.61, "density_g_per_cm3": 8.37, "formation_energy_eV_per_atom": -1.17, "band_gap_eV": 0.0, "magnetic_order": "none"}, "measured": ["Measured at an unlisted temperature: a = 4.382 Å (Yen et al., Journal of Applied Physics 38, 2268, 1967; COD 1539407). The relaxed volume is 0.9% larger."], "notes_on_the_results": {"notes": ["Relaxed NbN: space group Fm-3m, 2 atoms in the primitive cell, 10.61 Å³ per atom, 8.37 g/cm³", "Neighbours: Nb has 6 N at 2.20 Å and 12 Nb at 3.11 Å [NbN₆ octahedron]. N has 6 Nb at 2.20 Å.", "Formation energy: −1.170 eV per atom, from bcc Nb (space group Im-3m) and N₂ molecules.", "Magnetism: no moments. No lower state came from starting with parallel spins. The first, coarse run had moments, which died in the relaxation.", "Band gap (r²SCAN+D3): none, so it is a metal. The density of states at the Fermi level, averaged over about 0.1 eV, is 0.42 per eV per atom."]}, "run_times": {"this_calculation": ["r²SCAN+D3 single point, 4 runs (2 atoms): from 1 s (14×14×14 k-mesh, light settings) to 5 s (14×14×14 k-mesh, spin-polarised, light settings) on 4 vCPUs, summing to 12 s.", "r²SCAN+D3 relaxation, 3 runs (2 atoms): from 6 s (21×21×21 k-mesh, 4 steps) to 16 s (16×16×16 k-mesh, spin-polarised, 5 steps) on 4 vCPUs (AMD EPYC), summing to 34 s.", "r²SCAN+D3 single point with band energies (2 atoms, 2,000 k-points, bands at 298 k-points): 3 s on 4 vCPUs (Intel Xeon).", "s-dftd3, D3 dispersion energies at several volumes (2 atoms): 1 s on 4 vCPUs (AMD EPYC).", "Together these used 3.3 vCPU-minutes."]}}